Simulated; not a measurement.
{"formula": "ScMnFe", "space_group": "Imma", "property": "magnetic ground state among collinear orders", "method": {"name": "r²SCAN", "program": "dft", "known_error": "On metals of V to Ni other than oxides and halides in our tests, it told rightly whether a magnet has a net moment or is an antiferromagnet in 82 of 96, made strong magnets' net moments 14% too large on average, and gave moments to 13 of 22 that have no magnetic order. Its competing phases and elements may have used any of our builds. Put on one zero, their energies agreed within 0.13 meV per atom in nine of ten, but about one magnetic run in fifty ended in another state."}, "notes": ["The moments are spins alone, and a site's is that within a sphere whose radius is about 0.4 of its atom's shortest bond.", "r²SCAN puts the magnetic metals Cr, Fe and Co too low in energy beside many of their compounds, so one that has been made can seem unstable, most of all where that element is among its competing phases.", "Plain r²SCAN's moments in the antiferromagnetic metals that we tested were about right where the measured ones are large, but 1 to 2 μB too high where those are about 2 μB or less. Plain r²SCAN also gives moments, small or large, to many metals that have no magnetic order.", "r²SCAN's large moments on Mn made several metals' volumes over 5% too large in our tests."], "caution": "Some of these results are doubtful; see the notes after them.", "values": {"magnetic_order": "antiferromagnetic", "kind_of_order_is_decided_in_this_method": true, "net_moment_μB_per_formula_unit": 0.0, "site_moments_μB": {"Sc": [0.14, -0.14], "Mn": [3.19, -3.19], "Fe": [2.41, -2.41]}, "list_of_orders": [{"order": "the ground state's order (spins opposed in all of the Mn–Mn pairs at 2.52 Å, none of the Fe–Fe pairs at 2.53 Å, half of the Fe–Mn pairs at 2.56 Å and all of the Fe–Fe pairs at 4.44 Å)", "energy_meV_per_magnetic_atom": -68}, {"order": "spins opposed in all of the Mn–Mn pairs at 2.52 Å, none of the Fe–Fe pairs at 2.53 Å, half of the Fe–Mn pairs at 2.56 Å and none of the Fe–Fe pairs at 4.44 Å", "energy_meV_per_magnetic_atom": -61}, {"order": "spins opposed in none of the Mn–Mn pairs at 2.52 Å, none of the Fe–Fe pairs at 2.53 Å, half of the Fe–Mn pairs at 2.56 Å and all of the Fe–Fe pairs at 4.44 Å", "energy_meV_per_magnetic_atom": -26}, {"order": "parallel spins on Mn and Fe with Sc opposed", "energy_meV_per_magnetic_atom": 0}, {"order": "Fe opposed to Mn (spins opposed in none of the Mn–Mn pairs at 2.52 Å, none of the Fe–Fe pairs at 2.53 Å, all of the Fe–Mn pairs at 2.56 Å and none of the Fe–Fe pairs at 4.44 Å)", "energy_meV_per_magnetic_atom": 27}]}, "structure": {"cell": {"a": 5.038, "b": 5.055, "c": 7.321}, "sites": [["Sc", "4e", 0, 0.25, 0.626], ["Mn", "4c", 0.25, 0.25, 0.25], ["Fe", "4a", 0, 0, 0]], "relaxed_in": "r²SCAN", "starting_structure": "a calculated one from the Alexandria database"}, "ground_state": {"method": "r²SCAN", "program": "dft", "energy_above_hull_meV_per_atom": 91}, "notes_on_the_results": {"notes": ["By their coarse meshes of k-points, the list's energies can be several meV off.", "Spins are opposed in all of the Mn–Mn pairs at 2.52 Å and in none of the Fe–Fe pairs at 2.53 Å. The spins form (100) layers 1.3 Å apart, two up and two down.", "This is the lowest state found from 25 collinear starts. The list's distances and energies, per Mn or Fe atom, are from rougher runs with fewer k-points, on one structure close to the final one. With the two compared states relaxed and with the full k-points, this state lies 64 meV per Mn or Fe atom below the state whose large Mn and Fe spins are parallel. The list leaves out further states, from −19.7 up.", "In its magnetic order, a distortion shifts atoms by up to 0.08 Å, which is averaged out in the structure that is given."]}}